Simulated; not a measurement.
{"formula": "Y3MoO6", "space_group": "R-3", "property": "phonon spectrum", "method": {"name": "harmonic phonons by finite displacements in r²SCAN+U", "program": "The DFT code for the forces and phonopy 4.13 for the interpolation, with our own scripts for the force constants and sums", "known_error": "In our tests of r²SCAN on magnetic insulators, mostly with a U, the highest optical frequency at Γ, without any longitudinal shift, was typically 1% from the measured one and at worst 35% (17 crystals), and the entropy, which lacks the spins' part, up to 22% too low (4)."}, "notes": ["The force constants are from frozen waves at 8 distinct wavevectors, on a superlattice that is at least 13 Å across.", "Its magnetic state has less symmetry than its space group, as has any distortion that comes with it, which can split modes, and where it makes two kinds of one named point, the softer is listed.", "The LO–TO splitting is from Born charges and ε∞ found by perturbation theory with PBEsol+U, on the crystal as relaxed in PBEsol+U, with a U of 4.38 eV on Mo, so the longitudinal modes and the highest frequency are less sure than the rest.", "The sums over the modes are given whether or not the crystal survives to each temperature, and leave out anharmonicity, thermal expansion and the spins' part.", "An instability between the calculated wavevectors could be missed, as could a weak one to a uniform strain.", "The Debye temperature is that of a Debye spectrum with the same mean frequency, and can lie far from the usual one, which rests on the sound waves.", "The dispersion's lines are in the reciprocal axes of the conventional cell, and run from Γ up to the wave that doubles the primitive cell. A point with * is interpolated, which is least sure for the lowest branches, and can make a real mode imaginary. At ζ = 0 the longitudinal modes have their shift for that direction. The moments make some equivalent directions unlike. Each line is only one of those, and its indices don't say which.", "Wavevectors q are in the reciprocal axes of the conventional cell.", "The remaining notes are on the crystal's structure and ground state.", "The gap in r²SCAN+U may be too narrow, but a U on Mo or W can also open a gap in a crystal that is really a metal.", "r²SCAN+U can choose the wrong magnetic order, or give one to a crystal that really has none."], "structure": {"cell": {"a": 9.478, "c": 10.968}, "sites": [["Y", "18f", 0.041, 0.2665, 0.2057], ["Mo", "3a", 0, 0, 0], ["Mo", "3b", 0, 0, 0.5], ["O", "18f", 0.0266, 0.2121, 0.4039], ["O", "18f", 0.0279, 0.1859, 0.8767]], "relaxed_in": "r²SCAN+U (U = 2.7 eV on Mo)", "starting_structure": "a calculated one from the Alexandria database"}, "values": {"has_imaginary_modes": false, "highest_frequency_cm-1": 651, "optical_frequencies_at_gamma_cm-1": [113, 113, 121, 144, 160, 160, 164, 164, 173, 178, 197, 199, 199, 231, 231, 244, 252, 252, 269, 269, 270, 281, 281, 295, 295, 303, 337, 348, 348, 351, 351, 361, 362, 372, 379, 379, 380, 382, 382, 408, 410, 420, 420, 453, 453, 468, 470, 470, 517, 517, 521, 565, 565, 581, 581, 597, 634], "frequencies_at_zone_boundary_cm-1": {"q = (1/2, 0, 1/2)": [72, 79, 83, 95, 134, 136, 143, 154, 158, 158, 166, 167, 172, 179, 188, 194, 213, 227, 242, 246, 260, 264, 266, 274, 274, 282, 288, 316, 322, 328, 329, 339, 347, 360, 368, 368, 371, 371, 377, 383, 388, 398, 407, 428, 432, 444, 451, 456, 481, 484, 500, 510, 525, 545, 566, 573, 596, 601, 627, 642], "q = (0, 1/2, 1)": [96, 105, 109, 116, 116, 121, 128, 130, 145, 153, 172, 182, 185, 196, 203, 209, 211, 214, 220, 224, 248, 251, 263, 272, 287, 288, 296, 300, 312, 324, 329, 337, 348, 349, 356, 361, 368, 377, 379, 388, 389, 394, 420, 438, 447, 447, 449, 466, 471, 487, 489, 497, 534, 559, 568, 574, 592, 609, 621, 647], "q = (0, 0, 3/2)": [101, 101, 105, 105, 117, 137, 145, 145, 154, 159, 165, 165, 178, 178, 203, 203, 213, 234, 234, 236, 244, 252, 256, 256, 284, 284, 293, 299, 299, 321, 321, 337, 344, 344, 354, 356, 361, 361, 384, 384, 385, 410, 425, 448, 448, 451, 451, 459, 480, 480, 497, 497, 530, 567, 586, 586, 587, 587, 624, 651]}, "dispersion_cm-1": {"(ζ, 0, 0)": {"ζ = 0": [0, 0, 0, 113, 113, 121, 144, 160, 160, 164, 164, 173, 178, 197, 199, 199, 231, 236, 244, 252, 256, 269, 269, 270, 281, 281, 295, 299, 303, 337, 347, 351, 351, 361, 361, 363, 372, 379, 380, 382, 382, 404, 408, 410, 420, 453, 453, 456, 468, 470, 517, 517, 521, 549, 565, 581, 581, 597, 628, 634], "ζ = 3/4*": [89, 93, 102, 107, 124, 135, 141, 142, 152, 154, 167, 170, 181, 187, 193, 195, 210, 220, 233, 241, 248, 260, 266, 274, 277, 285, 290, 301, 313, 320, 332, 341, 344, 350, 357, 360, 366, 375, 382, 385, 392, 398, 422, 435, 439, 446, 455, 459, 476, 478, 499, 503, 530, 559, 572, 578, 585, 605, 623, 647], "ζ = 3/2": [96, 105, 109, 116, 116, 121, 128, 130, 145, 153, 172, 182, 185, 196, 203, 209, 211, 214, 220, 224, 248, 251, 263, 272, 287, 288, 296, 300, 312, 324, 329, 337, 348, 349, 356, 361, 368, 377, 379, 388, 389, 394, 420, 438, 447, 447, 449, 466, 471, 487, 489, 497, 534, 559, 568, 574, 592, 609, 621, 647]}, "(ζ, ζ, 0)": {"ζ = 0": [0, 0, 0, 113, 113, 121, 144, 160, 160, 164, 164, 173, 178, 197, 199, 199, 231, 236, 244, 252, 256, 269, 269, 270, 281, 281, 295, 299, 303, 337, 347, 351, 351, 361, 361, 363, 372, 379, 380, 382, 382, 404, 408, 410, 420, 453, 453, 456, 468, 470, 517, 517, 521, 549, 565, 581, 581, 597, 628, 634], "ζ = 1/3*": [74, 83, 110, 118, 119, 123, 136, 144, 150, 159, 162, 168, 175, 188, 190, 213, 221, 223, 232, 239, 249, 255, 268, 272, 278, 282, 289, 307, 317, 328, 336, 338, 342, 351, 359, 363, 372, 373, 378, 390, 390, 394, 417, 432, 435, 448, 453, 460, 473, 485, 497, 502, 536, 552, 562, 575, 591, 609, 624, 645], "ζ = 1/2": [96, 105, 109, 116, 116, 121, 128, 130, 145, 153, 172, 182, 185, 196, 203, 209, 211, 214, 220, 224, 248, 251, 263, 272, 287, 288, 296, 300, 312, 324, 329, 337, 348, 349, 356, 361, 368, 377, 379, 388, 389, 394, 420, 438, 447, 447, 449, 466, 471, 487, 489, 497, 534, 559, 568, 574, 592, 609, 621, 647]}, "(0, 0, ζ)": {"ζ = 0": [0, 0, 0, 113, 113, 121, 144, 160, 160, 164, 164, 173, 178, 199, 199, 203, 231, 231, 244, 252, 252, 269, 269, 273, 281, 281, 295, 295, 303, 347, 347, 348, 351, 351, 362, 363, 372, 379, 379, 382, 382, 388, 408, 420, 420, 453, 453, 461, 470, 470, 497, 517, 517, 565, 565, 581, 581, 597, 625, 634], "ζ = 3/4*": [66, 66, 119, 126, 126, 129, 142, 142, 148, 158, 161, 161, 178, 183, 183, 219, 219, 221, 235, 235, 243, 270, 272, 272, 285, 285, 292, 301, 301, 332, 332, 344, 353, 353, 354, 366, 366, 368, 390, 390, 390, 392, 423, 430, 430, 454, 456, 456, 474, 474, 507, 507, 516, 566, 566, 581, 593, 593, 620, 644], "ζ = 3/2": [101, 101, 105, 105, 117, 137, 145, 145, 154, 159, 165, 165, 178, 178, 203, 203, 213, 234, 234, 236, 244, 252, 256, 256, 284, 284, 293, 299, 299, 321, 321, 337, 344, 344, 354, 356, 361, 361, 384, 384, 385, 410, 425, 448, 448, 451, 451, 459, 480, 480, 497, 497, 530, 567, 586, 586, 587, 587, 624, 651]}}, "density_of_states": {"bin_width_cm-1": 40, "percent_of_modes": [0, 2, 6, 9, 9, 7, 9, 7, 10, 12, 5, 8, 5, 3, 5, 3, 2]}, "mean_frequency_cm-1": 329, "mean_frequency_by_element_cm-1": {"Y": 200, "Mo": 224, "O": 411}, "debye_temperature_of_the_mean_frequency_K": 631, "widest_gap_cm-1": 11, "branch_groups": [{"branches": 58, "range_cm-1": [0, 609], "kinetic_energy_percent": {"O": 59, "Y": 31, "Mo": 10}}, {"branches": 1, "range_cm-1": [620, 628], "kinetic_energy_percent": {"O": 91}}, {"branches": 1, "range_cm-1": [634, 651], "kinetic_energy_percent": {"O": 97}}], "zero_point_energy_meV_per_atom": 61.2, "vibrational_free_energy_meV_per_atom": {"50 K": 61, "100 K": 60, "200 K": 51, "298 K": 35, "600 K": -52, "1000 K": -224}, "vibrational_entropy_J_per_K_mol_atoms": {"50 K": 0.9, "100 K": 4.1, "200 K": 12.3, "298 K": 19.5, "600 K": 34.8, "1000 K": 47.1}, "isochoric_heat_capacity_J_per_K_mol_atoms": {"50 K": 2.3, "100 K": 7.7, "200 K": 15.9, "298 K": 19.9, "600 K": 23.5, "1000 K": 24.4}, "isochoric_specific_heat_at_298_K_J_per_g_K": 0.434, "mean_on_site_force_constant_N_per_m": {"Y": 251, "Mo": 354, "O": 174}, "rms_displacement_along_one_axis_at_298_K_Å": {"Y": 0.064, "Mo": 0.059, "O": 0.077}, "rms_displacement_along_one_axis_at_0_K_Å": {"Y": 0.034, "Mo": 0.032, "O": 0.055}, "rms_displacement_by_axis_at_298_K_Å": {"Y": {"c": 0.067, "perpendicular to c": 0.063}, "Mo": {"c": 0.062, "perpendicular to c": 0.058}, "O": {"c": 0.082, "perpendicular to c": 0.075}}}, "ground_state": {"method": "r²SCAN+U", "program": "dft", "energy_above_hull_meV_per_atom": 0, "magnetic_order": "antiferromagnetic"}, "notes_on_the_results": {"notes": ["The optical frequencies at Γ are without the shift of the longitudinal modes, which takes none above the highest.", "The zone's boundary is listed only where a wave doubles the cell. The softest mode there has 63% of its kinetic energy on Y, 19% on Mo and 18% on O.", "The forces are those of its calculated antiferromagnetic order at 0 K."]}, "run_times": {"this_property": ["r²SCAN+U single point, 541 runs (spin-polarised): from 41 s (40 atoms, 32 k-points) to 4.7 min (80 atoms, 16 k-points) on 16 vCPUs, summing to 15 h.", "PBEsol+U single point, 2 runs (40 atoms, spin-polarised): 27 s (4×4×4 k-mesh) and 45 s (3×3×3 k-mesh) on 16 vCPUs (AMD EPYC).", "PBEsol+U relaxation (40 atoms, 3×3×3 k-mesh, spin-polarised, 6 steps): 72 s on 16 vCPUs (AMD EPYC).", "PBEsol+U single point with band energies, 2 runs (40 atoms, 4×4×4 k-mesh, spin-polarised): 37 s (bands at 6 k-points) and 64 s (bands at 38 k-points) on 16 vCPUs (AMD EPYC).", "PBEsol+U DFPT permittivity and Born charges with their ground state (40 atoms, 3×3×3 k-mesh, spin-polarised): 5.9 min on 16 vCPUs (AMD EPYC).", "phonopy, phonon spectrum and thermal properties from given force constants (20 atoms): 9 s on 4 vCPUs (AMD EPYC).", "phonopy, phonon density of states from given force constants (20 atoms): 4 s on 4 vCPUs (AMD EPYC).", "phonopy, phonon dispersion from given force constants (20 atoms): 2 s on 4 vCPUs (AMD EPYC).", "Together these used 243 vCPU-hours."]}}